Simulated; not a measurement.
{"series": "Crystals of M(C6H5O)(CO)3 (C6H5O is [O-]C=C1C=CC=C1)", "what_changes": "the metal M, or the crystal's form", "about": "These values are gathered from the members' own records, and the series may have further members that aren't given here. A pair of members is compared in the methods that have both. The methods disagree on it if two put it in opposite orders, each by more than any stated margin, and it's otherwise too close to tell if one is within that margin. Signs are counted likewise. A percentage is null where the mean size is within the margin. Agreement between methods doesn't show that they're right.", "quantities": [{"quantity": "the static energy of sublimation, in kJ/mol", "methods_and_checks": ["Plane-wave PAW DFT in VASP 6.6.1, at 520 eV, without spin–orbit coupling. rev-vdW-DF2 relaxed the crystal, with its cell and in its starting symmetry unless a mode at Γ proved clearly unstable, and the free molecule. r²SCAN-D4, r²SCAN+rVV10 and, in all but the dearest crystals, PBE0-D4 are single points on those structures. The compound is taken to stay this crystal and to evaporate whole: melting, other crystal forms, the loss of a ligand and decomposition weren't calculated, so a value doesn't show that it can be sublimed. In a check against measurements, rev-vdW-DF2 met our marks for enthalpies and temperatures, but missed our mark for changes between like compounds. They're mostly halides, carbonyls, cyclopentadienyls and β-diketonates, with no amide or alkoxide. Some vibrations, single points and gases' shapes were redone after its first scores. On 69 measured crystals the enthalpy's mean error was 13% in rev-vdW-DF2, 13% in r²SCAN-D4, 19% in r²SCAN+rVV10 and 11% in PBE0-D4, with biases of +8%, +3%, +17% and +3%. Part of that is the measurements', as two of one compound differ by 13% on average, in the 39 that have several. In rev-vdW-DF2 the change between 92 like pairs was off by 14 kJ/mol (81% of its mean size), with the right sign in 40 of the 53 changes of 10 kJ/mol or more. On 29, the kelvins at which a measured pressure is reached were off by 8%, 12%, 8% and 12%, in that order of methods, and the pressures by a mean 1.0, 1.6, 1.0 and 1.7 powers of ten. For the 16 metal-organics, hypothetical packings included, log10 of the calculated pressure over the measured one averaged +1.2, +1.9, +0.1 and +2.4, and 9 M(acac)3's entropies of sublimation were 12 to 20% too high, which r²SCAN+rVV10's high enthalpies offset. Hypothetical packings were off by 24% in 25 enthalpies and 15% in 6 temperatures, in rev-vdW-DF2. The worst temperature, ZrBr4's, was off by -44%."], "members": [{"member": "Mn(C6H5O)(CO)3 in P2_1/c, COD 2018422", "rev-vdW-DF2": 100.7, "r²SCAN-D4": 97.5, "r²SCAN+rVV10": 110.3, "PBE0-D4": 92.0}, {"member": "Re(C6H5O)(CO)3 in P2_1/c, COD 2018423", "rev-vdW-DF2": 107.4, "r²SCAN-D4": 105.1, "r²SCAN+rVV10": 118.2, "PBE0-D4": 103.9}], "agreement": {"margin": 2.0, "all methods": {"on_each_member's_sign": {"agree": 2, "disagree": 0}, "on_each_pair's_order": {"agree": 1, "disagree": 0}}, "r²SCAN-D4 against rev-vdW-DF2": {"on_each_member's_sign": {"agree": 2, "disagree": 0}, "on_each_pair's_order": {"agree": 1, "disagree": 0}, "mean_difference": -2.75, "mean_absolute_difference_as_percent_of_the_mean_size": 2.6, "mean_absolute_difference_in_changes_between_members_as_percent_of_their_mean_size": 13.4}, "r²SCAN+rVV10 against rev-vdW-DF2": {"on_each_member's_sign": {"agree": 2, "disagree": 0}, "on_each_pair's_order": {"agree": 1, "disagree": 0}, "mean_difference": 10.2, "mean_absolute_difference_as_percent_of_the_mean_size": 9.8, "mean_absolute_difference_in_changes_between_members_as_percent_of_their_mean_size": 17.9}, "PBE0-D4 against rev-vdW-DF2": {"on_each_member's_sign": {"agree": 2, "disagree": 0}, "on_each_pair's_order": {"agree": 1, "disagree": 0}, "mean_difference": -6.1, "mean_absolute_difference_as_percent_of_the_mean_size": 5.9, "mean_absolute_difference_in_changes_between_members_as_percent_of_their_mean_size": 77.6}}}, {"quantity": "the temperature at which the crystal's vapour pressure is 133 Pa, in K", "methods_and_checks": ["Plane-wave PAW DFT in VASP 6.6.1, at 520 eV, without spin–orbit coupling. rev-vdW-DF2 relaxed the crystal, with its cell and in its starting symmetry unless a mode at Γ proved clearly unstable, and the free molecule. r²SCAN-D4, r²SCAN+rVV10 and, in all but the dearest crystals, PBE0-D4 are single points on those structures. The compound is taken to stay this crystal and to evaporate whole: melting, other crystal forms, the loss of a ligand and decomposition weren't calculated, so a value doesn't show that it can be sublimed. Every method shares rev-vdW-DF2's harmonic vibrations. The crystal has no thermal expansion or disorder, which overstates the entropy of sublimation and the pressure. The gas is ideal, with one conformer and any mirror image. Above its melting point the real pressure is the liquid's, which is lower. In a check against measurements, rev-vdW-DF2 met our marks for enthalpies and temperatures, but missed our mark for changes between like compounds. They're mostly halides, carbonyls, cyclopentadienyls and β-diketonates, with no amide or alkoxide. Some vibrations, single points and gases' shapes were redone after its first scores. On 69 measured crystals the enthalpy's mean error was 13% in rev-vdW-DF2, 13% in r²SCAN-D4, 19% in r²SCAN+rVV10 and 11% in PBE0-D4, with biases of +8%, +3%, +17% and +3%. Part of that is the measurements', as two of one compound differ by 13% on average, in the 39 that have several. In rev-vdW-DF2 the change between 92 like pairs was off by 14 kJ/mol (81% of its mean size), with the right sign in 40 of the 53 changes of 10 kJ/mol or more. On 29, the kelvins at which a measured pressure is reached were off by 8%, 12%, 8% and 12%, in that order of methods, and the pressures by a mean 1.0, 1.6, 1.0 and 1.7 powers of ten. For the 16 metal-organics, hypothetical packings included, log10 of the calculated pressure over the measured one averaged +1.2, +1.9, +0.1 and +2.4, and 9 M(acac)3's entropies of sublimation were 12 to 20% too high, which r²SCAN+rVV10's high enthalpies offset. Hypothetical packings were off by 24% in 25 enthalpies and 15% in 6 temperatures, in rev-vdW-DF2. The worst temperature, ZrBr4's, was off by -44%."], "members": [{"member": "Mn(C6H5O)(CO)3 in P2_1/c, COD 2018422", "rev-vdW-DF2": 347.0, "r²SCAN-D4": 336.0, "r²SCAN+rVV10": 383.0, "PBE0-D4": 315.0}, {"member": "Re(C6H5O)(CO)3 in P2_1/c, COD 2018423", "rev-vdW-DF2": 368.0, "r²SCAN-D4": 360.0, "r²SCAN+rVV10": 408.0, "PBE0-D4": 355.0}], "agreement": {"margin": 5.0, "all methods": {"on_each_member's_sign": {"agree": 2, "disagree": 0}, "on_each_pair's_order": {"agree": 1, "disagree": 0}}, "r²SCAN-D4 against rev-vdW-DF2": {"on_each_member's_sign": {"agree": 2, "disagree": 0}, "on_each_pair's_order": {"agree": 1, "disagree": 0}, "mean_difference": -9.5, "mean_absolute_difference_as_percent_of_the_mean_size": 2.7, "mean_absolute_difference_in_changes_between_members_as_percent_of_their_mean_size": 14.3}, "r²SCAN+rVV10 against rev-vdW-DF2": {"on_each_member's_sign": {"agree": 2, "disagree": 0}, "on_each_pair's_order": {"agree": 1, "disagree": 0}, "mean_difference": 38.0, "mean_absolute_difference_as_percent_of_the_mean_size": 10.6, "mean_absolute_difference_in_changes_between_members_as_percent_of_their_mean_size": 19.0}, "PBE0-D4 against rev-vdW-DF2": {"on_each_member's_sign": {"agree": 2, "disagree": 0}, "on_each_pair's_order": {"agree": 1, "disagree": 0}, "mean_difference": -22.5, "mean_absolute_difference_as_percent_of_the_mean_size": 6.3, "mean_absolute_difference_in_changes_between_members_as_percent_of_their_mean_size": 90.5}}}]}